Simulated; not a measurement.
{"material": "YSb on GaN(000-1)", "family": "contacts to nitride semiconductors", "design": {"semiconductor": "GaN", "face": "(000-1)", "contact": "YSb"}, "name": "YSb on GaN(000-1)", "semiconductor": "GaN", "semiconductor_face": "(000-1)", "contact": "YSb", "contact_structure": "rock salt", "contact_space_group": "Fm-3m", "spin": "none, so any magnetic order is left out", "terminating_element": null, "segregated_element": null, "method": "Periodic cells of alternating semiconductor and contact, each with two interfaces and its own orientation of the contact, which takes the strain. The learned potential PET-MAD chose each cell's endings and arrangement. Our DFT code then relaxed all but the semiconductor's middle in r²SCAN (PAW, 480 eV). A barrier joins r²SCAN's Fermi level to the bulk's HSE06 band edges through the electrostatic potential in that middle, with spin–orbit coupling in the valence edge. It is the named face's, and the interface energy is the mean of that face's and the opposite one's. The interface energy is against the bulk semiconductor and the strained contact, whose strain energy is the learned potential's, at the chemical potentials given, which are in the middle of any range that is left free, and against the pure element for any added atoms. That with no reservoir has each cell at the potentials that favour it least, of those that the two crystals allow. A relaxation has settled once its forces are under 0.12 eV/Å and the next step promises under 0.03 eV, or once they are under 0.35 eV/Å and two steps have gained under 0.03 eV.", "check_against_measurements": {"summary": "This method failed its comparison with measurements on such contacts. Against published electron barriers of 13 contacts on GaN and AlN, it was 1.16 eV off (root mean square), though studies of n-type and p-type layers differ by more than that among themselves. Within one study, the difference between two contacts was 1.00 eV off, which is worse than the 0.42 eV of predicting none. AlGaN₂, BN, most compounds and interface energies are unchecked. That comparison came before the search was made to favour stoichiometric faces, and a rerun of most of its cases was still worse than predicting none. The calculated gaps of GaN and AlN are 3.15 and 5.61 eV, against a measured 3.43 (Liu et al., MRS Proceedings) and 6.02 (Physical Review B 82, 075208, 2010). So these values are this method's, and aren't known to be a real contact's.", "properties": {}}, "notes": ["with one cell, the barrier is that of the arrangement found, and another search could give a different one", "on this polar face the barrier is rough, as the potential's slope in the semiconductor's middle is followed in a straight line to the face", "every interface is clean and at 0 K; the search lets the outer 3 to 4 Å of each crystal mix, which for a reactive metal can take up most or all of the contact, as that may be only 11 Å thick", "the search is short and can miss the lowest arrangement, and the barriers have no image lowering or band bending", "the k-mesh is shifted to leave out the zone's centre, so states at a band's very edge aren't sampled; a negative barrier means that the Fermi level lies in the band, and its size is rough", "VASP supplied the band edges' small steps from the k-mesh to the true extrema, and the spin–orbit shift", "in choosing the cells, any more or less N than a stoichiometric face has was priced at whichever end of the semiconductor's range of chemical potentials favours it least", "the search could add or remove outer atoms, so the element that meets the contact needn't be the one that usually ends this face"], "electron_barrier_eV": 0.38, "hole_barrier_eV": 2.77, "hse06_band_gap_eV": 3.15, "interface_energy_J_per_m2": 0.68, "interface_energy_with_no_reservoir_J_per_m2": 1.94, "values_are": "means over the cells", "cells_without_a_result": 0, "barrier_standard_error_eV": 0.27, "barrier_standard_error_is": "from the 0.27 eV by which such a contact's cells usually scatter", "chemical_potentials_against_the_elements_eV": {"Ga": -0.65, "N": -0.65, "Y": -1.42, "Sb": -1.42}, "cells": [{"contact_face": "(111)", "contact_strains_percent": [-3.9, -3.9], "area_angstrom2": 61.6, "formula": "Ga59N63Sb12Y17", "electron_barrier_eV": 0.38, "hole_barrier_eV": 2.77, "interface_energy_J_per_m2": 0.68, "rough_electron_barrier_at_the_opposite_face_eV": 0.59, "k_mesh": [4, 4, 1], "largest_force_eV_per_angstrom": 0.11, "relaxation_settled": true, "thickest_mixed_layer_angstrom": 1.0, "contact_atoms": 29, "contact_atoms_over_3.6_angstrom_from_the_semiconductors": 19, "structure_from_the_learned_potential": {"lattice_angstrom": [[6.377, 5.523, 0.0], [-7.971, 2.761, 0.0], [-2.325, -0.188, 35.611]], "species": ["Sb", "Sb", "Sb", "Sb", "Y", "Y", "Y", "Y", "N", "N", "N", "Ga", "N", "N", "N", "N", "Ga", "Ga", "Ga", "Ga", "Ga", "Ga", "Ga", "N", "N", "N", "N", "N", "N", "Ga", "Ga", "Ga", "N", "Ga", "Ga", "Ga", "Ga", "Ga", "Ga", "Ga", "N", "N", "N", "N", "N", "N", "N", "Ga", "Ga", "Ga", "Ga", "Ga", "Ga", "Ga", "N", "N", "N", "N", "N", "N", "N", "Ga", "Ga", "Ga", "Ga", "Ga", "Ga", "Ga", "N", "N", "N", "N", "N", "N", "N", "Ga", "Ga", "Ga", "Ga", "Ga", "Ga", "Ga", "N", "N", "N", "N", "N", "N", "N", "Ga", "Ga", "Ga", "Ga", "Ga", "Ga", "Ga", "N", "N", "N", "N", "N", "N", "N", "Ga", "Ga", "Ga", "Ga", "Ga", "Ga", "Ga", "N", "N", "N", "N", "N", "N", "N", "Ga", "Ga", "Ga", "Ga", "Ga", "Ga", "Y", "N", "N", "N", "N", "N", "N", "N", "Y", "Y", "Y", "Y", "Sb", "Sb", "Sb", "Sb", "Y", "Y", "Y", "Y", "Sb", "Sb", "Sb", "Sb", "Y", "Y", "Y", "Y"], "cartesian_positions_angstrom": [[-1.722, 5.268, -13.729], [2.232, 4.375, -13.735], [-0.516, 1.412, -13.741], [-4.786, 2.761, -13.332], [4.784, 4.61, -12.432], [1.667, 2.552, -11.425], [-1.803, 2.799, -11.42], [0.145, 5.682, -11.425], [3.213, 3.664, -10.114], [-1.618, 0.896, -10.12], [-1.595, 6.467, -10.116], [-4.781, 2.76, -10.626], [0.002, 3.678, -10.419], [1.605, 6.51, -9.95], [-6.321, 3.636, -9.948], [-3.253, 3.655, -9.95], [3.118, 5.525, -10.225], [-3.162, 5.459, -10.225], [6.42, 5.573, -10.216], [0.001, 3.678, -8.385], [1.538, 6.464, -8.001], [-3.18, 3.618, -8.002], [-6.326, 3.716, -7.999], [3.181, 5.523, -7.501], [-1.587, 8.284, -7.501], [-3.188, 5.51, -7.497], [-0.008, 5.455, -7.503], [1.545, 2.799, -7.504], [-1.535, 2.78, -7.506], [-1.597, 0.955, -8.026], [3.157, 3.657, -8.024], [-1.559, 6.42, -8.024], [-4.782, 2.758, -7.385], [-4.781, 2.76, -5.44], [-3.189, 5.521, -5.487], [-1.566, 2.772, -5.512], [-0.002, 5.492, -5.511], [0.002, -0.002, -5.488], [1.571, 2.778, -5.512], [3.19, 5.523, -5.487], [-6.385, 3.695, -4.891], [3.184, 3.677, -4.903], [-3.171, 3.68, -4.89], [-1.589, 6.438, -4.904], [-1.593, 0.925, -4.904], [0.0, 3.68, -4.871], [1.586, 6.427, -4.89], [-6.377, 3.682, -2.917], [3.188, 3.682, -2.917], [-3.188, 3.682, -2.917], [-1.594, 6.443, -2.917], [-1.594, 0.92, -2.917], [0.0, 3.682, -2.917], [1.594, 6.443, -2.917], [-4.783, 2.761, -2.277], [-3.188, 5.522, -2.277], [-1.594, 2.761, -2.277], [0.0, 5.522, -2.277], [0.0, 0.0, -2.277], [1.594, 2.761, -2.277], [3.188, 5.522, -2.277], [-4.783, 2.761, -0.32], [-3.188, 5.522, -0.32], [-1.594, 2.761, -0.32], [0.0, 5.522, -0.32], [0.0, 0.0, -0.32], [1.594, 2.761, -0.32], [3.188, 5.522, -0.32], [-6.377, 3.682, 0.32], [3.188, 3.682, 0.32], [-3.188, 3.682, 0.32], [-1.594, 6.443, 0.32], [-1.594, 0.92, 0.32], [0.0, 3.682, 0.32], [1.594, 6.443, 0.32], [-6.377, 3.682, 2.277], [3.188, 3.682, 2.277], [-3.188, 3.682, 2.277], [-1.594, 6.443, 2.277], [-1.594, 0.92, 2.277], [0.0, 3.682, 2.277], [1.594, 6.443, 2.277], [-4.783, 2.761, 2.917], [-3.188, 5.522, 2.917], [-1.594, 2.761, 2.917], [0.0, 5.522, 2.917], [0.0, 0.0, 2.917], [1.594, 2.761, 2.917], [3.188, 5.522, 2.917], [-4.779, 2.758, 4.857], [-3.178, 5.526, 4.863], [-1.599, 2.763, 4.857], [-0.008, 5.532, 4.857], [-0.008, -0.006, 4.861], [1.595, 2.769, 4.866], [3.201, 5.532, 4.86], [-6.381, 3.67, 5.477], [3.202, 3.693, 5.491], [-3.19, 3.682, 5.522], [-1.591, 6.444, 5.553], [-1.586, 0.934, 5.54], [-0.016, 3.694, 5.498], [1.594, 6.434, 5.51], [-6.399, 3.673, 7.396], [-0.014, 3.693, 7.424], [1.599, 6.412, 7.439], [3.196, 3.692, 7.422], [-3.186, 3.7, 7.459], [-1.568, 0.947, 7.49], [-1.594, 6.44, 7.511], [1.589, 2.758, 7.951], [-4.801, 2.746, 8.053], [3.208, 5.538, 8.105], [-3.214, 5.526, 8.135], [0.025, 5.5, 8.18], [-7.956, 2.77, 8.168], [-1.593, 2.802, 8.188], [-4.83, 2.662, 9.934], [3.288, 5.617, 10.028], [-3.274, 5.536, 10.086], [0.034, 5.552, 10.135], [-1.601, 8.193, 10.135], [-1.735, 2.874, 10.144], [1.485, 2.72, 10.144], [-1.634, 6.374, 10.698], [-1.532, 1.014, 10.761], [-3.366, 3.698, 10.801], [1.672, 6.424, 10.844], [3.256, 3.83, 10.832], [-6.385, 3.423, 10.994], [-0.241, 3.805, 11.234], [-4.801, 3.021, 12.619], [-1.483, 5.376, 12.678], [-0.569, 1.717, 12.695], [2.458, 4.739, 12.694], [4.921, 4.848, 14.433], [1.792, 2.251, 14.492], [-2.375, 3.32, 14.611], [0.742, 6.299, 14.582], [-3.157, 1.087, 16.426], [-7.123, 2.663, 16.364], [0.082, 3.923, 16.412], [-3.853, 5.37, 16.397], [-0.774, 1.601, 18.247], [-4.75, 3.08, 18.211], [2.451, 4.376, 18.318], [-1.442, 5.834, 18.223], [0.928, 6.383, 20.123], [4.924, 4.758, 20.124], [-2.33, 3.515, 19.964], [1.522, 2.084, 20.129]]}, "structure_relaxed_in_r2scan": {"lattice_angstrom": [[6.377, 5.523, 0.0], [-7.971, 2.761, 0.0], [-2.242, -0.405, 35.656]], "species": ["Sb", "Sb", "Sb", "Sb", "Y", "Y", "Y", "Y", "N", "N", "N", "Ga", "N", "N", "N", "N", "Ga", "Ga", "Ga", "Ga", "Ga", "Ga", "Ga", "N", "N", "N", "N", "N", "N", "Ga", "Ga", "Ga", "N", "Ga", "Ga", "Ga", "Ga", "Ga", "Ga", "Ga", "N", "N", "N", "N", "N", "N", "N", "Ga", "Ga", "Ga", "Ga", "Ga", "Ga", "Ga", "N", "N", "N", "N", "N", "N", "N", "Ga", "Ga", "Ga", "Ga", "Ga", "Ga", "Ga", "N", "N", "N", "N", "N", "N", "N", "Ga", "Ga", "Ga", "Ga", "Ga", "Ga", "Ga", "N", "N", "N", "N", "N", "N", "N", "Ga", "Ga", "Ga", "Ga", "Ga", "Ga", "Ga", "N", "N", "N", "N", "N", "N", "N", "Ga", "Ga", "Ga", "Ga", "Ga", "Ga", "Ga", "N", "N", "N", "N", "N", "N", "N", "Ga", "Ga", "Ga", "Ga", "Ga", "Ga", "Y", "N", "N", "N", "N", "N", "N", "N", "Y", "Y", "Y", "Y", "Sb", "Sb", "Sb", "Sb", "Y", "Y", "Y", "Y", "Sb", "Sb", "Sb", "Sb", "Y", "Y", "Y", "Y"], "cartesian_positions_angstrom": [[-1.807, 5.387, -13.722], [2.152, 4.53, -13.743], [-0.655, 1.691, -13.934], [-4.86, 2.905, -13.352], [4.8, 4.879, -12.628], [1.641, 2.572, -11.429], [-1.775, 2.785, -11.32], [0.077, 5.75, -11.372], [3.199, 3.648, -10.078], [-1.619, 0.856, -10.102], [-1.576, 6.487, -9.979], [-4.792, 2.815, -10.635], [0.0, 3.709, -10.356], [1.633, 6.545, -9.966], [-6.335, 3.657, -9.928], [-3.261, 3.729, -9.965], [3.107, 5.508, -10.356], [-3.121, 5.533, -10.346], [6.494, 5.569, -10.651], [0.001, 3.69, -8.363], [1.564, 6.465, -8.039], [-3.184, 3.654, -8.04], [-6.363, 3.699, -8.043], [3.189, 5.515, -7.477], [-1.594, 8.295, -7.432], [-3.189, 5.52, -7.446], [0.002, 5.48, -7.48], [1.55, 2.792, -7.485], [-1.552, 2.762, -7.516], [-1.578, 0.919, -8.122], [3.164, 3.648, -8.07], [-1.566, 6.455, -8.048], [-4.779, 2.765, -7.392], [-4.78, 2.761, -5.466], [-3.19, 5.521, -5.494], [-1.571, 2.761, -5.545], [-0.0, 5.496, -5.525], [-0.002, 0.003, -5.492], [1.574, 2.776, -5.528], [3.192, 5.52, -5.513], [-6.379, 3.695, -4.864], [3.182, 3.68, -4.872], [-3.17, 3.677, -4.869], [-1.587, 6.439, -4.87], [-1.599, 0.926, -4.872], [-0.005, 3.677, -4.86], [1.59, 6.43, -4.868], [-6.377, 3.682, -2.917], [3.188, 3.682, -2.917], [-3.188, 3.682, -2.917], [-1.594, 6.443, -2.917], [-1.594, 0.92, -2.917], [0.0, 3.682, -2.917], [1.594, 6.443, -2.917], [-4.783, 2.761, -2.277], [-3.188, 5.522, -2.277], [-1.594, 2.761, -2.277], [0.0, 5.522, -2.277], [0.0, 0.0, -2.277], [1.594, 2.761, -2.277], [3.188, 5.522, -2.277], [-4.783, 2.761, -0.32], [-3.188, 5.522, -0.32], [-1.594, 2.761, -0.32], [0.0, 5.522, -0.32], [0.0, 0.0, -0.32], [1.594, 2.761, -0.32], [3.188, 5.522, -0.32], [-6.377, 3.682, 0.32], [3.188, 3.682, 0.32], [-3.188, 3.682, 0.32], [-1.594, 6.443, 0.32], [-1.594, 0.92, 0.32], [0.0, 3.682, 0.32], [1.594, 6.443, 0.32], [-6.377, 3.682, 2.277], [3.188, 3.682, 2.277], [-3.188, 3.682, 2.277], [-1.594, 6.443, 2.277], [-1.594, 0.92, 2.277], [0.0, 3.682, 2.277], [1.594, 6.443, 2.277], [-4.783, 2.761, 2.917], [-3.188, 5.522, 2.917], [-1.594, 2.761, 2.917], [0.0, 5.522, 2.917], [0.0, 0.0, 2.917], [1.594, 2.761, 2.917], [3.188, 5.522, 2.917], [-4.78, 2.756, 4.866], [-3.18, 5.524, 4.873], [-1.598, 2.762, 4.865], [-0.007, 5.529, 4.865], [-0.008, -0.007, 4.871], [1.594, 2.767, 4.873], [3.2, 5.529, 4.869], [-6.381, 3.672, 5.473], [3.199, 3.691, 5.486], [-3.189, 3.681, 5.513], [-1.591, 6.443, 5.542], [-1.586, 0.932, 5.532], [-0.013, 3.692, 5.491], [1.594, 6.434, 5.504], [-6.398, 3.671, 7.408], [-0.014, 3.692, 7.434], [1.599, 6.413, 7.449], [3.193, 3.693, 7.435], [-3.187, 3.695, 7.465], [-1.57, 0.945, 7.5], [-1.594, 6.438, 7.518], [1.588, 2.756, 7.961], [-4.799, 2.746, 8.044], [3.209, 5.537, 8.096], [-3.213, 5.524, 8.111], [0.023, 5.503, 8.159], [-7.959, 2.765, 8.148], [-1.594, 2.8, 8.167], [-4.827, 2.655, 9.944], [3.283, 5.61, 10.048], [-3.27, 5.526, 10.087], [0.032, 5.543, 10.146], [-1.607, 8.192, 10.15], [-1.728, 2.876, 10.157], [1.485, 2.704, 10.175], [-1.636, 6.367, 10.678], [-1.53, 1.017, 10.744], [-3.371, 3.692, 10.775], [1.67, 6.416, 10.809], [3.261, 3.826, 10.812], [-6.373, 3.401, 10.957], [-0.243, 3.81, 11.184], [-4.811, 2.964, 12.655], [-1.511, 5.412, 12.711], [-0.62, 1.704, 12.741], [2.459, 4.66, 12.74], [4.92, 4.825, 14.426], [1.774, 2.201, 14.468], [-2.379, 3.317, 14.598], [0.757, 6.254, 14.575], [-3.172, 1.073, 16.442], [-7.122, 2.626, 16.365], [0.078, 3.888, 16.435], [-3.879, 5.337, 16.411], [-0.771, 1.577, 18.24], [-4.759, 3.051, 18.192], [2.447, 4.336, 18.315], [-1.458, 5.82, 18.183], [0.891, 6.348, 20.111], [4.913, 4.737, 20.111], [-2.314, 3.531, 19.936], [1.521, 2.025, 20.164]]}}], "notes_on_the_results": {"notes": ["in cell 1 one or more of the contact's atoms have at least four N neighbours, as in their nitride, which the mixed layer's thickness can miss; the barrier is that of this reacted interface", "the search could add or remove atoms at the chemical potentials given, as if from a reservoir, and the interface energy includes what that gained; had the two crystals been their only source, with pure elements left over, the same cells would give 1.94 J/m², or less if those elements reacted in turn"]}, "run_times": ["structure search with the learned potential PET-MAD (151 atoms): 874 s on 16 vCPUs (AMD EPYC).", "r²SCAN relaxation in our DFT code (151 atoms): 267 s on 16 vCPUs (AMD EPYC).", "r²SCAN single point in our DFT code (151 atoms): 406 s on 16 vCPUs (AMD EPYC)."]}